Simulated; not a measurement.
{"formula": "Ba3Ga3Si", "space_group": "Imm2", "property": "Bader charges", "method": {"name": "r²SCAN, with Bader's analysis of the density", "program": "our DFT code", "known_error": "In our tests on over 100 crystals, our DFT code's and VASP's mean charges of an element differed by 0.01 e in the median, and by about 0.3 e at most, in perchlorates, where our DFT code's match a calculation with all the electrons."}, "notes": ["Sites are numbered by element in the order of the structure's list, and are given only where an element's atoms differ by 0.05 e or more.", "A Bader charge is not an oxidation state: in a salt it's usually smaller, and in an alloy it also counts how the atoms share the space.", "Our own script averages the atoms' charges, and gives any maximum of the density on a bond between two like atoms of a non-metal or metalloid to those atoms.", "Electrons between the atoms, as in an electride, count as an atom's unless the density has a maximum there."], "caution": "The crystal's structure or ground state is in some doubt; see the notes after the results.", "values": {"mean_charges_e": {"Ba": 1.15, "Ga": -0.83, "Si": -0.96}, "charges_of_unlike_sites_e": {"Ba1": 1.12, "Ba2": 1.12, "Ba3": 1.22, "Ga1": -0.88, "Ga2": -1.05, "Ga3": -0.55}, "mean_basin_volumes_Å3": {"Ba": 32.1, "Ga": 32.7, "Si": 29.3}}, "structure": {"cell": {"a": 4.354, "b": 5.026, "c": 20.439}, "sites": [["Ba", "2a", 0, 0, 0], ["Ba", "2a", 0, 0, 0.3603], ["Ba", "2b", 0, 0.5, 0.6768], ["Ga", "2a", 0, 0, 0.5511], ["Ga", "2a", 0, 0, 0.8061], ["Ga", "2b", 0, 0.5, 0.2403], ["Si", "2b", 0, 0.5, 0.1185]], "relaxed_in": "r²SCAN", "starting_structure": "a calculated one from the Alexandria database"}, "ground_state": {"method": "r²SCAN", "program": "our DFT code", "energy_above_hull_meV_per_atom": 28, "magnetic_order": "ferromagnetic", "kind_of_order_is_decided_in_this_method": false}, "notes_on_the_results": {"notes": ["The remaining notes are on the crystal's structure and ground state.", "The magnetic order is undecided, since no order with opposed spins was tried. DFT often gives a metal weak moments that the real one lacks, so this one's may not be real."]}, "run_times": {"this_property": ["Our DFT code, r²SCAN single point with Bader charges (7 atoms, 432 k-points, spin-polarised): 48 s on 16 vCPUs (AMD EPYC)."]}}